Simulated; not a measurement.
{"formula": "FeGa3", "space_group": "P4_2/mnm", "property": "relaxed structure and ground state", "method": {"name": "AM05", "program": "VASP 6.6.1", "in_general": "The crystal is relaxed with density functional theory in VASP, a plane-wave PAW code, using AM05, a GGA functional, with spin. DFT starts from a learned potential's guess (PET-MAD or PET-OMat) where that lies near the starting structure, and from the starting structure too where the guess goes far. A few collinear magnetic orders are tried wherever a moment survives, and the relaxation keeps the starting symmetry unless such an order lowers it. All this is at 0 K, for perfectly ordered crystals, without zero-point energy, spin–orbit coupling, a Hubbard U or long-range dispersion forces. VASP gives the energies, forces and stresses, and our own optimiser moves the atoms and the cell, with the stress corrected for the finite cutoff."}, "values": {"volume_Å3_per_atom": 15.36, "density_g_per_cm3": 7.16, "formation_energy_eV_per_atom": -0.277, "band_gap_eV": 0.35, "least_direct_gap_eV": 0.6, "magnetic_order": "none"}, "structure": {"cell": {"a": 6.174, "c": 6.448}, "sites": [["Fe", "4f", 0.1552, 0.1552, 0], ["Ga", "4c", 0, 0.5, 0], ["Ga", "8j", 0.3438, 0.3438, 0.2627]], "relaxed_in": "AM05", "starting_structure": "a measured one from the Crystallography Open Database", "before_relaxation": {"space_group": "P4_2/mnm", "cell": {"a": 6.263, "c": 6.555}, "sites": [["Fe", "4f", 0.1563, 0.1563, 0], ["Ga", "4c", 0, 0.5, 0], ["Ga", "8j", 0.3444, 0.3444, 0.262]]}}, "measured": ["Measured at an unlisted temperature: a = 6.263 Å and c = 6.555 Å (Häussermann et al., Journal of Solid State Chemistry 165, 94, 2002; COD 1534868). The relaxed volume is 4.4% smaller. In the measured cell, the relaxed fractional coordinates put every atom within 0.01 Å of its measured place."], "notes_on_the_results": {"notes": ["Relaxed FeGa₃: space group P4_2/mnm, 16 atoms in the primitive cell, 15.36 Å³ per atom, 7.16 g/cm³", "Neighbours: Fe has 8 Ga (2 at 2.33, 2 at 2.36 and 4 at 2.46 Å) and 1 Fe at 2.71 Å. Ga1 has 2 Fe at 2.33 Å (180° apart) and 8 Ga (4 at 2.79 and 4 at 2.88 Å). Ga2 has 3 Fe (1 at 2.36 and 2 at 2.46 Å) and 5 Ga (1 at 2.73, 2 at 2.79 and 2 at 2.88 Å).", "Formation energy: −0.277 eV per atom, from hcp Fe (space group P6_3/mmc, antiferromagnetic in AM05, unlike the real metal; AM05 puts this form 46 meV per atom lower than bcc Fe) and α-Ga (space group Cmce).", "Magnetism: no moments. No lower state came from starting with parallel or opposed spins.", "Band gap (AM05): 0.35 eV, indirect, from a point near k = (0.4, 0.4, 0.5) to a point near k = (0, 0, 0.4). The least direct gap is 0.60 eV, at a point near k = (0, 0, 0.39). Here k is in the reciprocal axes of the conventional cell."]}, "run_times": {"this_calculation": ["VASP, AM05 single point, 10 runs: from 42 s (16 atoms, 3×3×3 k-mesh, spin-polarised, light settings) to 6.5 min (32 atoms, 4×4×4 k-mesh, spin-polarised, light settings) on 32 vCPUs, summing to 26 min.", "The learned potential PET-OMat, finite-difference Hessian to precondition DFT's relaxation (16 atoms): 10 s on 4 vCPUs (AMD EPYC).", "VASP, AM05 relaxation (16 atoms, 36 k-points, 4 steps): 2.2 min on 32 vCPUs (Intel Xeon).", "VASP, AM05 single point with band energies (16 atoms, 5×5×5 k-mesh, bands at 89 k-points): 4.2 min on 32 vCPUs (Intel Xeon).", "Together these used 17 vCPU-hours."]}}